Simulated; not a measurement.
{"formula": "RbKMg2P2", "space_group": "P4mm", "property": "band gap", "method": {"name": "HSE06, without phonons or spin–orbit coupling, but for the values that name the coupling", "program": "dft", "known_error": "In our tests on 150 semiconductors to which it gave 1 to 4 eV, HSE06 missed the measured gap by 0.3 eV on average, and was up to about 1 eV too narrow in ionic ones."}, "values": {"band_gap_eV": 2.43, "gap_type": "indirect", "valence_top_at": "Z", "conduction_bottom_at": "Γ", "least_direct_gap_eV": 2.5, "least_direct_gap_at": "Γ", "band_gap_with_spin_orbit_eV": 2.41}, "structure": {"cell": {"a": 4.455, "c": 7.712}, "sites": [["Rb", "1a", 0, 0, 0], ["K", "1b", 0.5, 0.5, 0.2793], ["Mg", "2c", 0.5, 0, 0.6329], ["P", "1a", 0, 0, 0.4517], ["P", "1b", 0.5, 0.5, 0.8128]], "relaxed_in": "r²SCAN+rVV10", "starting_structure": "a calculated one from the Open Quantum Materials Database"}, "ground_state": {"method": "r²SCAN+rVV10", "program": "dft", "energy_above_hull_meV_per_atom": 4, "band_gap_eV": 2.16, "magnetic_order": "none"}, "notes_on_the_results": {"notes": ["The gap with spin–orbit coupling is HSE06's, less the 0.02 eV that the coupling takes from the gap in r²SCAN on this structure."]}, "run_times": {"this_property": ["HSE06 single point with band energies (6 atoms, 75 k-points, bands at 3 k-points): 11 s on 16 vCPUs (AMD EPYC).", "r²SCAN single point, 2 runs (6 atoms): 7 s (75 k-points) and 16 s (294 k-points) on 4 vCPUs (Intel Xeon).", "r²SCAN single point with band energies, 4 runs (6 atoms, 75 k-points): from 7 s (bands at 12 k-points) to 21 s (bands at 64 k-points) on 4 vCPUs (Intel Xeon), summing to 45 s.", "r²SCAN+SOC single point with band energies (6 atoms, 75 k-points, with a search for the band edges over many further k-points): 7 s on 16 vCPUs (AMD EPYC).", "Together these used 9.3 vCPU-minutes.", "Of these, the runs added for a study of the band edges with spin–orbit coupling (methods run: r²SCAN, r²SCAN+SOC) used 6.4 vCPU-minutes.", "A calculation may also rest on runs that weren't added for it."]}}